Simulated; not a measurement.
{"formula": "Mn3Pa2O8", "space_group": "C2/m", "property": "altermagnetism and spin splitting", "method": {"name": "r²SCAN+U (U = 1.7 eV on Mn)", "program": "dft", "known_error": "Its classing of a given order agreed with a second analysis for all 137 antiferromagnets in our tests, so it is as sure as the calculated order and structure."}, "notes": ["The values leave out spin–orbit coupling.", "The remaining notes are on the crystal's structure and ground state.", "Few compounds of Pa have been made, so a missing competing phase is likelier than usual.", "In our tests on oxides of divalent Mn or Ni, the gap in r²SCAN with a U was mostly too narrow, by up to 1.8 eV.", "r²SCAN+U can choose the wrong magnetic order, or give one to a crystal that really has none."], "values": {"is_altermagnet": false, "largest_spin_moment_within_a_sphere_μB": 4.24}, "structure": {"cell": {"a": 11.384, "b": 6.247, "c": 5.221, "beta": 111.12}, "sites": [["Mn", "2a", 0, 0, 0], ["Mn", "4h", 0, 0.2667, 0.5], ["Pa", "4i", 0.2705, 0, 0.8209], ["O", "4i", 0.1157, 0, 0.4397], ["O", "4i", 0.3858, 0, 0.5927], ["O", "8j", 0.1284, 0.2287, 0.9213]], "relaxed_in": "r²SCAN+U (U = 1.7 eV on Mn)", "starting_structure": "a calculated one from the Alexandria database"}, "ground_state": {"method": "r²SCAN+U", "program": "dft", "energy_above_hull_meV_per_atom": 92, "magnetic_order": "antiferromagnetic"}, "notes_on_the_results": {"notes": ["In the calculated order, spins are opposed in all of the Mn2–Mn2 pairs at 2.91 Å and in all of the Mn1–Mn2 pairs at 3.10 Å. An element's sites are numbered as they come in the structure. The real crystal's pattern can be another.", "It isn't an altermagnet, since a translation takes one spin's atoms to the other's, which makes the two spins' bands the same at every k-point. None of the orders that were searched is one."]}}